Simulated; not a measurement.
{"formula": "Hg3S2Cl2", "space_group": "I2_13", "property": "surface energy and band edges", "of": {"face": "(3 1 0)", "terminations": ["HgSCl (out of HgSCl2), with S at 0.27 Å beneath it as cut", "Cl (out of HgSCl2), with Hg at 0.63 Å beneath it as cut"]}, "method": {"name": "r²SCAN+rVV10 on a slab", "program": "dft"}, "notes": ["The cut isn't flat, but goes round some atoms.", "The slab's two sides differ, so its energy and stress are their means, and any pair of numbers is in the order of the terminations.", "The slab is bare and stoichiometric. A learned potential (PET-OMat) chose its cut and starting positions, from which r²SCAN+rVV10 relaxed it, with its middle held.", "The values leave out spin–orbit coupling.", "The remaining notes are on the crystal's structure and ground state.", "The gap in r²SCAN+rVV10 is typically 20 to 30% too narrow, by our tests."], "caution": "Some of these results are doubtful; see the notes after them.", "values": {"mean_surface_energy_J_per_m2": null, "ionisation_energy_eV": null, "electron_affinity_eV": null}, "structure": {"cell": {"a": 8.941}, "sites": [["Hg", "12b", 0.3032, 0, 0.25], ["S", "8a", 0.2681, 0.2681, 0.2681], ["Cl", "8a", 0.0131, 0.0131, 0.0131]], "relaxed_in": "r²SCAN+rVV10", "starting_structure": "a measured one from the Crystallography Open Database", "slab": {"atoms": 84, "thickness_A": 17.0, "surface_cell": {"a": 8.94, "b": 14.83, "gamma": 107.5}}}, "ground_state": {"method": "r²SCAN+rVV10", "program": "dft", "energy_above_hull_meV_per_atom": 0, "magnetic_order": "none"}, "notes_on_the_results": {"notes": ["More than 3.5 Å below the face, neighbouring atoms move 0.6 Å against each other as the slab relaxes, so it may no longer be a piece of this crystal. So its figures are unreliable, and none is given as a value.", "The cut breaks 4.7 Hg–Cl (2.87 Å) and 2.4 Hg–S (2.42 Å) bonds per nm², besides 6.3 Hg–Cl (3.35 Å) contacts, for the two new faces together.", "The remaining notes are on the crystal's structure and ground state.", "Only estimates put some other structures of this formula higher, so one may still be lower. They rest on stored DFT results in the DFT code's r²SCAN, shifted by a fit to the scale of the DFT code's r²SCAN+rVV10. Only the shift depends on structures that a learned potential relaxed."], "on_the_method": {"known_error": "None applies, since it gives no value."}}, "run_times": {"this_property": ["The learned potential PET-OMat, first guess at the structure, which DFT may not use (14 atoms): 12 s on 4 vCPUs (Intel Xeon).", "The learned potential PET-OMat, screening and relaxations of candidate slabs, 3 runs (at most 128 atoms): from 97 s (1 face) to 4.9 min (9 faces) on 16 vCPUs, summing to 8.3 min.", "r²SCAN+rVV10 single point, 17 runs: from 12 s (42 atoms, 4 k-points, cell with vacuum) to 7.3 min (84 atoms, 28 k-points, cell with vacuum) on 16 vCPUs, summing to 31 min.", "r²SCAN+rVV10 single point, 4 runs: from 11 s (14 atoms, 54 k-points) to 1.7 min (56 atoms, 6 k-points, cell with vacuum) on 4 vCPUs, summing to 3.7 min.", "r²SCAN+rVV10 relaxation in a fixed cell, 7 runs (cell with vacuum): from 32 s (70 atoms, 4 k-points, 6 steps) to 5.8 min (84 atoms, 6 k-points, 12 steps) on 16 vCPUs, summing to 16 min.", "r²SCAN+rVV10 single point with band energies, 4 runs (cell with vacuum): from 79 s (70 atoms, 9 k-points, bands at 20 k-points) to 4.6 min (84 atoms, 6 k-points, bands at 17 k-points) on 16 vCPUs, summing to 13 min.", "r²SCAN+rVV10 single point with band energies (14 atoms, 3×3×3 k-mesh, bands at 1 k-point): 9 s on 4 vCPUs (Intel Xeon).", "HSE06 single point with band energies (14 atoms, 3×3×3 k-mesh, bands at 2 k-points): 24 s on 16 vCPUs (Intel Xeon).", "HSE06 single point, 2 runs (42 atoms, 4 k-points, cell with vacuum): 93 s to 1.9 min each on 16 vCPUs (Intel Xeon).", "r²SCAN+rVV10 relaxation in a fixed cell (56 atoms, 4 k-points, cell with vacuum, 9 steps): 74 s on 16 vCPUs (AMD EPYC).", "Together these used 20 vCPU-hours.", "These runs were for 5 cuts of its faces together."]}}